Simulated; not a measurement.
{"property": "formation energy and charge levels of a defect in a 2D semiconductor or insulator", "host": "monolayer MoTe₂ (2H)", "formula": "MoTe2", "defect": "an adatom of Na", "symbol": "Na_ad", "series": ["Adatoms on monolayer MoTe₂, with what is put in changing", "Monolayers with Na as an adatom, with the host changing"], "method": "Plane-wave PAW DFT in our DFT code, on a free-standing monolayer that repeats only in its plane, with no symmetry and no vibrations. r²SCAN+rVV10 made 86 rough relaxations in a cell of 36 sites at one k-point, from different sites, remade bonds, random moves and net spins, and from the lowest neutral shapes among 120 relaxations in the learned potential PET-MAD and in another. r²SCAN+rVV10 relaxed the lowest few at each charge in the main cell of 108 sites at Γ, and HSE06, which has no dispersion here, relaxed the lowest few of those, and each charge's shape at the next. r²SCAN+rVV10 also tried HSE06's lowest. rev-vdW-DF2 relaxed only r²SCAN+rVV10's lowest, or failing that HSE06's. Each of these three functionals has its own lattice, which is held. Forces were brought under 0.025 eV/Å. The charges from −2 to +2 were tried. The screened hybrid is a single point on HSE06's structure. It is r²SCAN with a share of exact exchange that follows the sheet's calculated screening, from 5% at short range to 100% at long range. Spin–orbit coupling is only in the values that name it, which are single points with any moment along the normal. Each listed charge's lowest state in the main cell was tested by our DFT code's search for lower electronic states. A charged cell is corrected to a lone defect by our own form of the dielectric-slab correction (after Komsa and others, Phys. Rev. X 4, 031044), with r²SCAN+rVV10's static polarisabilities and the far atoms' potentials.", "lab_check_and_known_error": "This kind missed its lab check for levels, sites and ionisation energies, and passed it for the type of doping. The levels were measured by tunnelling in Mo and W dichalcogenides on substrates, while these sheets are free, and are themselves uncertain by 0.1 to 0.35 eV. With spin–orbit shifts added, HSE06's one-electron levels missed 21 measured depths by 0.30 eV on average (14% of the gap, against a mark of 10%), mostly by being shallower, and ordered 87% of clearly different pairs rightly. Its charge transition levels missed 12 by 0.29 eV (15%), the screened hybrid's by 0.27 (14%), and both ordered only 55% rightly. HSE06 had the measured type of doping in 24 of 26 cases, and the site, shape or spin in 10 of 14, some of them measured on thicker crystals, and two hosts' ionisation energies missed by 3% on average. Before doubtful measurements were set aside those were 25 of 29, 10 of 15 and, for three hosts, 6%. No formation energy was checked against a measurement. In r²SCAN+rVV10, and mostly in Mo and W dichalcogenides, a cell about twice as large moved formation energies and levels by 0.02 eV on average (under 1% of the mean energy or gap), though a shallow carrier's can move by 0.2. In that functional VASP repeated 49 formation energies to 0.02 eV on average (0.7% of their mean size), and 99 levels to under 0.01 eV (0.3% of the gap). In 59 cases from across this kind, a search with three times the starts found an HSE06 state that was over 0.1 eV lower (4% of a typical gap) at 10 of 195 charges, by up to 0.85 eV, though at none in a Mo or W dichalcogenide.", "definitions": "A defect counts as named while its guests stay near their sites and no other atom leaves its own by most of a bond. Other defects of the same atoms, such as swaps, weren't searched in full. Charge transition levels are thermodynamic, between the lowest shapes and spins found at each charge, and include the weakly screened energy of charging a sheet in vacuum. Of the band gaps, only the screened hybrid's and G₀W₀'s have that energy too, so a level just beyond another method's edge (a negative depth) can be inside a free sheet's gap. The screened hybrid's depths can be a few tenths of an eV too large, as its gap is mostly wider than G₀W₀'s and lacks spin–orbit coupling. A substrate or a dielectric would narrow the gap, and make donors and acceptors shallower. A carrier spreads over the cell if its mean weight on the outer half of the atoms is over 60% of that on all. A charge that is only such a carrier isn't counted, and a method that doesn't hold a charge has no value for its levels. A defect that is positive at mid-gap acts as a donor, and one that is negative as an acceptor, while a neutral one may still be a deep trap. There two charges are given where a level lies within 0.1 eV, and a neutral defect's spread carrier counts as given up. The screening length is 2π times the in-plane polarisability. One-electron levels are Kohn–Sham eigenvalues above that method's valence band, aligned by the far atoms with no charge correction. They're among the ten bands on either side of the last filled one, less those that spread over the cell. Without spin or spin–orbit coupling each holds two electrons. HSE06's solid reservoirs have r²SCAN+rVV10's cells, which are scaled to its own minimum unless they hold layers, chains or molecules. In a limit that is rich in one of the host's elements, the monolayer sets the other's, and no further compound is considered. A method in which the monolayer is unstable against its elements has no such limits. Heights count from the bent sheet, and nearest atoms are in Å from the defect's middle, with z along the normal. Moments are Hirshfeld's. A small v is a vacancy.", "notes": ["Na_ad(0) has opposed moments in HSE06, which favours them, so it may be a broken-symmetry stand-in for the true spin state. Its largest moment is 0.8 μB there, and 0.4 in r²SCAN+rVV10.", "Na_ad(-1) is counted, in r²SCAN+rVV10 and the runs that start from it, with a net spin of 2 μB.", "Na_ad(-1) has another spin within 0.05 eV in HSE06, so its spin is undecided.", "Na_ad(-1) has opposed moments in HSE06, which favours them, so it may be a broken-symmetry stand-in for the true spin state. Its largest moment is 1.0 μB there, and 0.6 in r²SCAN+rVV10.", "At the charge +2, r²SCAN+rVV10 didn't hold a further hole at the defect.", "In r²SCAN+rVV10 the level to the charge -2 lies well inside the conduction band, and isn't listed.", "In HSE06 and the screened hybrid the charge -1 is stable over less than 0.15 eV, which is within the method's error."], "host_values": {"lattice_constants_Å": {"HSE06": [3.512], "r²SCAN+rVV10": [3.54], "rev-vdW-DF2": [3.538]}, "bonds_in_HSE06_Å": {"Mo–Te": [2.7]}, "band_gap_eV": {"HSE06": 1.57, "screened hybrid": 1.9, "r²SCAN+rVV10": 1.17, "rev-vdW-DF2": 1.11, "r²SCAN+rVV10 with spin–orbit coupling": 1.04, "G₀W₀ from r²SCAN, on HSE06's structure": 1.67}, "valence_band_from_the_vacuum_eV": {"HSE06": -5.22, "screened hybrid": -5.4, "r²SCAN+rVV10": -5.08, "rev-vdW-DF2": -5.08, "r²SCAN+rVV10 with spin–orbit coupling": -4.95}, "static_screening_length_in_r²SCAN+rVV10_Å": 67.6, "carriers_trapped_by_the_perfect_sheet": {"about": "In the same cells and methods, the sheet with no defect was searched for a pair of holes or of electrons that traps itself, from joined atoms and broken bonds, and in HSE06 for a single carrier, from a few distortions. A positive depth means that they are lower trapped than in the band, and a negative one that the state is metastable. No barrier to trapping was calculated, and none of this was checked against a measurement.", "states": [{"carriers": "an electron", "structure_in_HSE06": "No bond is made or broken. The largest moment is 0.78 μB, on Mo.", "transition": "(0/-1)", "below_the_conduction_band_eV": {"HSE06": -0.06, "screened hybrid": 0.02}}, {"carriers": "two electrons", "structure_in_HSE06": "No bond is made or broken. The largest moment is 0.80 μB, on Mo.", "transition": "(0/-2)", "below_the_conduction_band_eV": {"HSE06": -0.33, "screened hybrid": -0.24}}]}, "formation_energy_eV_per_formula_unit": {"HSE06": -1.0, "r²SCAN+rVV10": -0.66, "rev-vdW-DF2": -0.53}}, "formation_energy_when_neutral_eV": {"from bcc Na": {"HSE06": 0.01, "r²SCAN+rVV10": -0.07, "rev-vdW-DF2": 0.08}}, "energy_released_as_the_free_neutral_atom_joins_the_sheet_eV": {"HSE06": 1.04, "r²SCAN+rVV10": 1.2, "rev-vdW-DF2": 0.94}, "charge_with_the_Fermi_level_at_mid_gap": {"HSE06": "+1", "screened hybrid": "+1", "r²SCAN+rVV10": "+1", "rev-vdW-DF2": "+1"}, "charges_stable_within_the_gap": {"HSE06": [1, 0, -1], "screened hybrid": [1, 0, -1]}, "charge_transition_levels": [{"transition": "(+1/0)", "caution": "Some of these results are doubtful; see the notes after them.", "from_the_vacuum_eV": {"HSE06": -4.24, "screened hybrid": -4.16, "r²SCAN+rVV10": -4.21, "rev-vdW-DF2": -4.26, "r²SCAN+rVV10 with spin–orbit coupling": -4.2}, "above_the_valence_band_eV": {"HSE06": 0.98, "screened hybrid": 1.24, "r²SCAN+rVV10": 0.86, "rev-vdW-DF2": 0.82, "r²SCAN+rVV10 with spin–orbit coupling": 0.74}, "below_the_conduction_band_eV": {"HSE06": 0.59, "screened hybrid": 0.66, "r²SCAN+rVV10": 0.31, "rev-vdW-DF2": 0.29, "r²SCAN+rVV10 with spin–orbit coupling": 0.29}, "notes_on_the_results": {"caution": ["In r²SCAN+rVV10 with spin–orbit coupling a carrier spreads over the cell, unlike in HSE06."]}}, {"transition": "(0/-1)", "caution": "Some of these results are doubtful; see the notes after them.", "from_the_vacuum_eV": {"HSE06": -3.68, "screened hybrid": -3.61, "r²SCAN+rVV10": -3.67, "r²SCAN+rVV10 with spin–orbit coupling": -3.66}, "above_the_valence_band_eV": {"HSE06": 1.54, "screened hybrid": 1.79, "r²SCAN+rVV10": 1.4, "r²SCAN+rVV10 with spin–orbit coupling": 1.29}, "below_the_conduction_band_eV": {"HSE06": 0.03, "screened hybrid": 0.11, "r²SCAN+rVV10": -0.23, "r²SCAN+rVV10 with spin–orbit coupling": -0.25}, "notes_on_the_results": {"caution": ["In HSE06 and the screened hybrid the perfect sheet's own level for trapped electrons is deeper than this one or within 0.2 eV of it, so in this step the defect holds them little better, if at all. In r²SCAN+rVV10 with spin–orbit coupling a carrier spreads over the cell, unlike in HSE06. At the charge -1, r²SCAN+rVV10 has another shape or spin than HSE06, and rev-vdW-DF2 starts from that."]}}], "agreement_of_the_methods": "HSE06, r²SCAN+rVV10 and rev-vdW-DF2 all put the formation energy from the elements within 0.15 eV of zero. HSE06, screened hybrid, r²SCAN+rVV10 and rev-vdW-DF2 agree on its charge at mid-gap. From the vacuum, the 4 functionals' (+1/0) levels span 0.10 eV, or 6% of HSE06's gap. From the vacuum, the 3 functionals' (0/-1) levels span 0.07 eV, or 4% of HSE06's gap.", "states": [{"charge": 1, "method": "HSE06", "net_spin_μB": 0, "structure": "One Na lies 2.38 Å beyond the sheet's outer plane of atoms, in line with a site of Mo along the normal, with 3 Te at 3.15 Å.", "Bader_charges_e": ["Na +0.89"], "one_electron_levels_in_the_gap_eV": {"HSE06": [], "r²SCAN+rVV10 with spin–orbit coupling": []}, "charge_correction_eV": 0.86, "nearest_atoms": ["Na 0.00 0.00 4.18", "Te 0.00 2.04 1.78", "Te -1.77 -1.03 1.78", "Te 1.77 -1.03 1.79", "Mo 0.00 0.00 0.02"], "next_states_found": [{"higher_by_eV": {"HSE06": 0.03}, "net_spin_μB": 0, "structure": "One Na lies 2.43 Å beyond the sheet's outer plane of atoms, in a hollow, with 3 Te at 3.19 Å."}]}, {"charge": 0, "method": "HSE06", "net_spin_μB": 1, "structure": "One Na lies 2.25 Å beyond the sheet's outer plane of atoms, in line with a site of Mo along the normal, with 3 Te at 3.05, 3.08 and 3.11 Å.", "largest_moments_μB": ["Mo 0.81", "Mo 0.77", "Mo -0.51", "Mo -0.10", "Mo -0.10", "Mo -0.06", "Mo -0.06"], "Bader_charges_e": ["Na +0.87"], "one_electron_levels_in_the_gap_eV": {"HSE06": ["0.59: up, filled, 70% on Mo, 29% on Te", "0.12: down, filled, 71% on Mo, 29% on Te"], "r²SCAN+rVV10 with spin–orbit coupling": []}, "nearest_atoms": ["Na 0.00 0.00 4.04", "Te -0.01 1.96 1.70", "Te -1.74 -1.09 1.74", "Te 1.87 -1.14 1.83", "Mo 0.17 -0.19 0.01"], "next_states_found": [{"higher_by_eV": {"HSE06": 0.02}, "net_spin_μB": 1, "structure": "One Na lies 2.29 Å beyond the sheet's outer plane of atoms, in a hollow, with 3 Te at 3.08 and 3.12 (×2) Å. Its moments are opposed (a broken-symmetry state), so this isn't a true gap between multiplets."}]}, {"charge": -1, "method": "HSE06", "net_spin_μB": 0, "structure": "One Na lies 2.14 Å beyond the sheet's outer plane of atoms, in line with a site of Mo along the normal, with 3 Te at 3.00, 3.03 and 3.07 Å.", "largest_moments_μB": ["Mo 1.00", "Mo -0.85", "Mo 0.80", "Mo -0.57", "Mo -0.55", "Mo -0.14", "Mo 0.09"], "Bader_charges_e": ["Na +0.86"], "one_electron_levels_in_the_gap_eV": {"HSE06": ["0.18: up, filled, 71% on Mo, 29% on Te", "0.61: up, filled, 70% on Mo, 30% on Te", "0.18: down, filled, 69% on Mo, 30% on Te", "0.72: down, filled, 71% on Mo, 28% on Te"], "r²SCAN+rVV10 with spin–orbit coupling": ["0.12: filled", "0.72: filled", "0.92: filled"]}, "charge_correction_eV": 0.47, "nearest_atoms": ["Na 0.00 0.00 3.93", "Te -0.04 1.97 1.67", "Te 1.74 -1.08 1.70", "Te -1.90 -1.17 1.82", "Mo -0.21 -0.20 0.01"], "next_states_found": [{"higher_by_eV": {"HSE06": 0.01}, "net_spin_μB": 2, "structure": "One Na lies 2.14 Å beyond the sheet's outer plane of atoms, in line with a site of Mo along the normal, with 3 Te at 2.98, 3.04 and 3.08 Å. Its moments are opposed (a broken-symmetry state), so this isn't a true gap between multiplets."}, {"higher_by_eV": {"HSE06": 0.3}, "net_spin_μB": 0, "structure": "One Na lies 2.17 Å beyond the sheet's outer plane of atoms, in line with a site of Mo along the normal, with 3 Te at 3.03 (×2) and 3.06 Å."}]}], "lowest_neutral_shapes_of_the_search": [{"method": "r²SCAN+rVV10, roughly, in the small cell", "above_the_lowest_eV": 0.0, "net_spin_μB": 1, "structure": "One Na lies 2.20 Å beyond the sheet's outer plane of atoms, in line with a site of Mo along the normal, with 3 Te at 3.05 (×2) and 3.08 Å."}, {"method": "r²SCAN+rVV10, roughly, in the small cell", "above_the_lowest_eV": 0.04, "net_spin_μB": 1, "structure": "One Na lies 2.26 Å beyond the sheet's outer plane of atoms, in a hollow, with 3 Te at 3.05, 3.08 and 3.10 Å."}], "run_times": ["r²SCAN+rVV10 single point in our DFT code (36 atoms): 14 s on 4 vCPUs (AMD EPYC).", "r²SCAN+rVV10 rough relaxations of the search, up to eight in turn, in our DFT code, 18 runs (37 atoms): 65 to 7,899 s each on 4 vCPUs (AMD EPYC, Intel Xeon).", "relaxations with a learned potential, and not DFT (37 atoms): 5 s on one shared H100.", "relaxations with the learned potential PET-MAD, and not DFT (37 atoms): 97 s on 16 vCPUs (AMD EPYC).", "r²SCAN+rVV10 single point in our DFT code, 5 runs (108 to 109 atoms): 43 to 176 s each on 16 vCPUs (AMD EPYC, Intel Xeon).", "r²SCAN+rVV10 relaxation in our DFT code, 16 runs (109 atoms): 85 to 2,881 s each on 16 vCPUs (AMD EPYC, Intel Xeon).", "HSE06 single point in our DFT code (108 atoms): 14 s on one H100.", "HSE06 relaxation in our DFT code, 7 runs (109 atoms): 13 to 33 s each on one H200.", "HSE06 relaxation in our DFT code, 3 runs (109 atoms): 15 to 58 s each on one H100.", "HSE06 search for a lower electronic state in our DFT code, 3 runs (109 atoms): 50 to 63 s each on one H200.", "HSE06 search for a lower electronic state in our DFT code, 2 runs (109 atoms): 1,286 to 1,395 s each on 32 vCPUs (AMD EPYC, Intel Xeon).", "r²SCAN+rVV10 search for a lower electronic state in our DFT code, 6 runs (109 atoms): 411 to 2,103 s each on 16 vCPUs (AMD EPYC, Intel Xeon).", "screened hybrid single point in our DFT code (108 atoms): 31 s on one H200.", "screened hybrid single point with a search for a lower electronic state in our DFT code, 3 runs (109 atoms): 53 to 152 s each on one H200.", "rev-vdW-DF2 single point in our DFT code (108 atoms): 26 s on 16 vCPUs (AMD EPYC).", "rev-vdW-DF2 relaxation with a search for a lower electronic state in our DFT code, 3 runs (109 atoms): 79 to 458 s each on 16 vCPUs (AMD EPYC).", "r²SCAN+rVV10 spin–orbit single point in our DFT code (108 atoms): 15 s on one H200.", "r²SCAN+rVV10 spin–orbit single point with a search for a lower electronic state in our DFT code (109 atoms): 29 s on one H100.", "r²SCAN+rVV10 spin–orbit single point with a search for a lower electronic state in our DFT code, 2 runs (109 atoms): 58 to 101 s each on one H200."]}